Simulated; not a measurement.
{"formula": "Dy4Te3S4", "space_group": "C2/m", "property": "point defect", "of": {"defect": "S vacancy", "site": ["S", "4g", 0, 0.2824, 0]}, "method": {"name": "DD-RSH-CAM supercell at one k-point, with the atoms held where r²SCAN+rVV10 left them after a search in PBEsol, and corrected for its size", "program": "VASP 6.6.1, with our DFT code for the band gap and the permittivities, our DFT code for the step to the valence-band top, and pydefect 0.10.1 for the correction", "known_error": "Seven anion vacancies' levels were 0.2 eV from measured ones on average. Any check of this hybrid's levels against measurement, here or in the notes, used r²SCAN's step from the supercell's highest filled level to the valence-band top. None was repeated with the hybrid's own step, which is used here. That step is calculated in our DFT code, and is taken to be the same in VASP."}, "notes": ["The remaining notes are on the crystal's structure and ground state.", "Dy is calculated as trivalent, with its 4f electrons held in the core, so their moment and levels are left out. Its PAW file is pslibrary's, regenerated with an added f projector that was set by agreement with VASP.", "The gap in r²SCAN+rVV10 is typically 20 to 30% too narrow, by our tests.", "The ground state's values with spin–orbit coupling are our DFT code's without it, plus the changes that VASP finds in r²SCAN, since our DFT code can't add it with our PAW files that hold 4f electrons in the core."], "caution": "Some of these results are doubtful; see the notes after them.", "values": {"host_band_gap_eV": 2.24, "stable_charges": [2, 0, -2], "further_charges_may_be_stable": true, "transition_levels": [{"charges": "+2/0", "above_valence_band_eV": 1.54, "below_conduction_band_eV": 0.69}, {"charges": "0/-2", "above_valence_band_eV": null, "below_conduction_band_eV": null}]}, "structure": {"cell": {"a": 6.693, "b": 13.771, "c": 6.68, "beta": 103.2}, "sites": [["Dy", "8j", 0.2394, 0.3394, 0.744], ["Te", "2a", 0, 0, 0], ["Te", "4i", 0.3673, 0, 0.6348], ["S", "4g", 0, 0.2824, 0], ["S", "4h", 0, 0.2113, 0.5]], "relaxed_in": "r²SCAN+rVV10", "starting_structure": "a calculated one from the Materials Project"}, "ground_state": {"method": "r²SCAN+rVV10", "program": "our DFT code", "energy_above_hull_meV_per_atom": 0, "magnetic_order_without_4f_moments": "none"}, "notes_on_the_results": {"notes": ["Charges from +2 to −2 were calculated, in a supercell of 55 atoms whose images lie 10.7 Å apart. There, at one mean-value k-point, away from Γ, VASP relaxed 13 defect structures with PBEsol, and then, with r²SCAN+rVV10, the best at each charge that the defect held. A relaxation stops, often at its first step in the second functional, once it is predicted to gain under 4 meV more in the first or 8 meV in the second, and that gain is counted. One that runs out of steps may have up to 50 meV left. The size correction (after Kumagai and Oba) uses a static permittivity taken as 13 to 42 by axis. In our DFT code's perturbation theory with r²SCAN a polar vibration is too near zero in frequency to fix the permittivity, and that vibration is taken as real and very soft. Of two sites it is on the one that is lowest at a charge of 0, by 0.68 eV in PBEsol. Its other charges were started only there, and on another site its levels may differ.", "VASP then ran DD-RSH-CAM on five of the defect's structures and on the perfect cell, with the atoms held. Those are the states that were stable in r²SCAN or might become so, and the hybrid hasn't tested any other charge. The valence-band top is the perfect cell's highest level, moved by DD-RSH-CAM's own step from its k-point to the true top, and the gap of 2.2 eV is DD-RSH-CAM's by our DFT code. These values leave out spin–orbit coupling, which narrows the ground state's gap by 0.06 eV. The 4f electrons of Dy are held in the core, so any band edge, level or trapping that they would bring is left out. The step from the perfect cell's highest filled level to the valence-band top is 0.19 eV, by two DD-RSH-CAM runs in our DFT code on r²SCAN+rVV10's structures: the perfect supercell at its one k-point, and the crystal's own cell on a k-mesh. Having only one k-point shifts that level, usually downwards through the exact exchange, and counting the step from it cancels that error. DD-RSH-CAM's share of exact exchange falls from 100% at short range to 13% at long range, which is the inverse of the crystal's electronic permittivity, and is half way between at 0.4 Å.", "As the Fermi level rises through the gap, the defect's charge goes from +2 to 0, then −2. (+2/0) lies 1.54 eV above the valence-band top and 0.69 eV below the conduction-band bottom. It takes more than one electron at once, but there the charge +1 lies 0.01 eV higher, so near that a negative U isn't shown. A charge between 0 and −2 may be stable too.", "At a charge of 0, its 4 nearest Dy (at first 2.72 Å away) move about 0.3 Å outwards, and 6 atoms have between them formed 3 Te–Te bonds of 3.08 to 3.26 Å. At a charge of −2, its 4 nearest Dy (at first 2.72 Å away) move by 0.3 to 0.5 Å outwards, and 6 atoms have between them formed 3 Te–Te bonds of 3.12 to 3.30 Å. At a charge of +2, its 4 nearest Dy (at first 2.72 Å away) move about 0.3 Å outwards, and 4 atoms have between them formed 2 Te–Te bonds of 3.29 Å.", "That near the conduction-band bottom, and at so high a charge, (0/−2) may not lie in the gap at all, given the error of the correction for the cell's size.", "At one or more charges, the potentials at the distant atoms, on which the correction for the supercell's size is aligned, disagree among themselves. So that correction is unusually uncertain there, and the values that it's likeliest to spoil aren't given."]}, "run_times": {"this_property": ["Our DFT code, r²SCAN DFPT permittivity and Born charges with their ground state (11 atoms, 60 k-points, 96-point k-mesh for the field's response in a reduced basis, 1,280-point k-mesh for the sum of the electric susceptibility): 3.3 min on 16 vCPUs (AMD EPYC).", "Our DFT code, RPA@r²SCAN dielectric matrix at one q-point with its ground state (11 atoms, 3 k-points, 1,250 empty bands, 150 eV screening cutoff): 30 s on 16 vCPUs (AMD EPYC).", "Our DFT code, DD-RSH-CAM single point (11 atoms, 36 k-points): 2.2 min on 16 vCPUs (AMD EPYC).", "Our DFT code, DD-RSH-CAM's screened stand-in single point with band energies (11 atoms, 36 k-points, bands at 5 k-points): 3.2 min on 16 vCPUs (AMD EPYC).", "Our DFT code, r²SCAN single point, 2 runs (11 atoms): 9 s (36 k-points) and 22 s (135 k-points) on 4 vCPUs (AMD EPYC).", "Our DFT code, r²SCAN single point with band energies (11 atoms, 36 k-points, bands at 81 k-points): 9 s on 16 vCPUs (AMD EPYC).", "Our DFT code, r²SCAN single point with band energies, 2 runs (11 atoms): 14 s (80 k-points, bands at 4 k-points) and 16 s (36 k-points, bands at 36 k-points) on 4 vCPUs (AMD EPYC).", "Our DFT code, HSE06 single point with band energies (11 atoms, 36 k-points, bands at 5 k-points): 2.8 min on 16 vCPUs (AMD EPYC).", "Our DFT code, r²SCAN DFPT Γ-point phonons, permittivity and Born charges with their ground state (11 atoms, 60 k-points, 96-point k-mesh for the field's response in a reduced basis, 1,280-point k-mesh for the sum of the electric susceptibility): 6.1 min on 16 vCPUs (AMD EPYC).", "Our DFT code, r²SCAN DFPT Γ-point phonons with their ground state (11 atoms, 240 k-points): 16 min on 16 vCPUs (AMD EPYC).", "pydefect, finite-size charge corrections, 18 runs: 2 to 3 s each on 4 vCPUs, summing to 42 s.", "Our DFT code, DD-RSH-CAM single point of the perfect supercell for the step to the valence-band top (55 atoms, 1 k-point): 69 s on 16 vCPUs (Intel Xeon).", "Our DFT code, DD-RSH-CAM single point with band edges for the step to the valence-band top (11 atoms, 80 k-points): 87 s on 16 vCPUs (Intel Xeon).", "Its runs, timed or not, include those on the perfect crystal, and the semilocal search for the defect's structures."]}}